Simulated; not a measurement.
{"property": "binding energies and charge levels of a defect pair", "host": "wurtzite GaN", "formula": "GaN", "space_group": "P6_3mc", "defect": "Ge on a site of Ga next to Zn on a site of Ga", "symbol": "Ge_Ga–Zn_Ga", "method": "The defects' values and the gaps are calculated by DFT, and not measured. The main ones are the hybrid HSE06's, with r²SCAN's beside them where those were obtained. The program is the DFT code, a plane-wave PAW code, at 420 eV, with one mean-value k-point in each supercell. In every functional the cell is held at r²SCAN's lattice, and the host's sites and the distances between them are r²SCAN's. At each charge r²SCAN relaxed many starts in the small cell (sites, bonds made or broken, spins and random moves), and the best of those in the main cell. HSE06 then relaxed the best few at the charges that might be stable, with further starts where a carrier might settle on one atom. Charged cells have Kumagai and Oba's correction (Phys. Rev. B 89, 195205), by our own code, with the static permittivity. Band edges are the perfect crystal's in the same functional, a hybrid's from a coarse mesh plus r²SCAN's change to a fine one, and they aren't shifted to the measured gap. As a check of the size, r²SCAN's lowest structures were relaxed again in the large cell. There is no spin–orbit coupling, dispersion term or vibrational energy. Each run's spin is collinear and fixed. Open shells with no net spin were tried only on dangling bonds in a covalent crystal, or where some moments had turned over by themselves. Holes on separate anions were mostly tried only with parallel spins, so their net spin is undecided.", "known_error": "Against 60 measured levels of pairs, most of them in Si and none a deep one in an oxide, this method's HSE06 missed by 0.09 eV on average and by at most 0.42, so close levels or spins may be in the wrong order, and 14 of the 60 came out metastable or at or beyond a band's edge. Against 18 measured binding energies HSE06 missed by 0.21 eV on average and by at most 0.74, nearly always binding too strongly. Other functionals' values weren't checked against measurements. Levels in wide-gap oxides and nitrides are probably less sure, since they move with the share of exact exchange. The large cell moved about 95% of r²SCAN's levels and bindings by 0.09 eV or less, though it tends to move a layered host's further. Searching 61 defects again, with three times the random moves, found a lower state in HSE06 for 5 of them, by 0.2 to 0.5 eV, and at 7 of 183 stable charges.", "definitions": "The two parts are nearest neighbours of their kinds of site, and an interstitial lies beside its partner or on an atom beside it. A binding energy is the separate parts' energy less the pair's, so it's positive where they attract. At a fixed charge the parts share it in the cheapest way that their counted states allow, which may leave a hole (h⁺) or an electron (e⁻) to the crystal. At a given Fermi level each has its own stable charge, and electrons come and go at that level. A neutral defect is the lowest of its neutral state and its charged ones with their carriers given to the crystal, at the band's edge or self-trapped. Each charge has the lowest sites, shape and spin that were found for it, so a level may join states on unlike sites. Levels are thermodynamic. Stable charges, structures and unlabelled values are HSE06's. A level at or just beyond an edge is of a localised state, and may lie inside the real gap, above all where HSE06's is too narrow. Another functional's values are for the same charges, from its own valence band, and may lie outside its own gap. They're left out where no such state was obtained in it, or its lowest isn't counted. A state isn't counted if a carrier has over 30% of its weight spread on the far half of the atoms, so shallow, hydrogen-like levels are missing, and such a donor or acceptor shows as charged across the gap. Nor is one in which the host breaks down at an extreme charge, by joining its anions with more holes than the parts bring or by further atoms leaving their sites, though most that have a milder charge's shape do count, as do most pairs with v_O at +2. Such states weren't searched in full. A state's energy is its cell's less the perfect cell's, with its electrons exchanged at the valence band's top and no reservoir for its atoms. Its nearest atoms are in Å from its middle. An atom's moment is the spin in its share of the cell, which can be a neighbour's dangling bond's. A small v is a vacancy.", "notes_with_values_in_HSE06_unless_they_name_another_method": [], "band_gap_eV": {"HSE06": 3.2, "r2SCAN": 2.35}, "binding_energies": {"at_fixed_charge": [{"reaction": "Ge_Ga(+1) + Zn_Ga(-1) → Ge_Ga–Zn_Ga(0)", "binding_eV": {"HSE06": 0.52, "r2SCAN": 0.51, "r2SCAN_in_the_large_cell": 0.51}}], "by_fermi_level_in_HSE06": [{"fermi_level": "the valence band's top", "reaction": "Ge_Ga(+1) + Zn_Ga(0) + e⁻ → Ge_Ga–Zn_Ga(0)", "binding_eV": {"HSE06": 0.18}}, {"fermi_level": "mid-gap", "reaction": "Ge_Ga(+1) + Zn_Ga(-1) → Ge_Ga–Zn_Ga(0)", "binding_eV": {"HSE06": 0.52}}, {"fermi_level": "the conduction band's bottom", "reaction": "Ge_Ga(+1) + Zn_Ga(-1) → Ge_Ga–Zn_Ga(0)", "binding_eV": {"HSE06": 0.52}}], "between_neutral_defects_in_HSE06": {"binding_eV": {"HSE06": 3.38}, "with_their_carriers_in_the_crystal": ["Ge_Ga(+1)"]}, "further_apart_in_r2SCAN": {"charge": 0, "about": "Some pairings beyond nearest neighbours, on the nearest pair's kinds of site, each relaxed once at its spin, with no search. A negative energy means that it's bound more strongly.", "pairings": [{"sites_apart_Å": 4.5, "energy_above_the_nearest_pair_eV": {"r2SCAN": 0.17}}, {"sites_apart_Å": 4.5, "energy_above_the_nearest_pair_eV": {"r2SCAN": 0.18}}, {"sites_apart_Å": 4.5, "energy_above_the_nearest_pair_eV": {"r2SCAN": 0.19}}]}}, "stable_charges_in_HSE06": [0], "charge_transition_levels": [], "parts_alone": {"Ge_Ga": {"stable_charges_in_HSE06": [1], "charge_transition_levels": []}, "Zn_Ga": {"stable_charges_in_HSE06": [0, -1], "charge_transition_levels": [{"transition": "(0/-1)", "above_valence_band_eV": {"HSE06": 0.34, "r2SCAN": 0.2, "r2SCAN_in_the_large_cell": 0.19}, "below_conduction_band_in_HSE06_eV": 2.86}]}}, "states": [{"method": "HSE06", "charge": 1, "stable_for_fermi_levels_eV": null, "net_spin_μB": 1, "structure": "One Ge lies on a 4-fold site of Ga, with 4 N at 1.85 to 1.89 Å. One Zn lies on a 4-fold site of Ga, with 4 N at 1.98 to 2.11 Å. Those two atoms are 3.15 Å apart. Its largest moments, in μB, are 0.42 on N and 0.12 on N.", "energy_eV": {"HSE06": -46.143}, "of_which_Kumagai_Oba_correction_eV": 0.145}, {"method": "HSE06", "charge": 0, "stable_for_fermi_levels_eV": [0.0, 3.2], "net_spin_μB": 0, "structure": "One Ge lies on a 4-fold site of Ga, with 4 N at 1.84 to 1.89 Å. One Zn lies on a 4-fold site of Ga, with 4 N at 2.01 to 2.08 Å. Those two atoms are 3.20 Å apart.", "energy_eV": {"HSE06": -46.182}, "of_which_Kumagai_Oba_correction_eV": 0, "nearest_atoms": ["Ge -0.81 -1.38 -0.01", "Zn 0.81 1.38 0.01", "N -0.87 0.35 -0.64", "N 0.73 -2.28 -0.62", "N -2.34 -2.29 -0.62", "N -0.81 -1.39 1.88", "N 0.79 3.27 -0.66", "N 2.44 0.42 -0.66", "N 0.79 1.37 2.03"]}], "search": {"charges_tried": [-2, -1, 0, 1, 2], "r2SCAN_relaxations_in_the_small_cell": 268, "r2SCAN_relaxations_in_the_main_cell": 11, "HSE06_relaxations": 4}, "host_crystal": {"lattice": "relaxed in r²SCAN", "primitive_cell_Å": ["3.1830 0.0000 0.0000", "-1.5915 2.7566 0.0000", "0.0000 0.0000 5.1833"], "atoms_Å": ["Ga 0.0000 1.8377 0.0001", "Ga 1.5915 0.9189 2.5917", "N 0.0000 1.8377 1.9530", "N 1.5915 0.9189 4.5447"], "static_permittivity_in_r2SCAN_xx_yy_zz": [9.6, 9.6, 10.6], "supercells": {"small": {"atoms": 72, "nearest_image_Å": 9.9}, "main": {"atoms": 156, "nearest_image_Å": 12.6, "matrix": [[3, -1, 1], [-2, -3, 2], [1, -2, -2]], "k_point": [0.23, 0.27, 0.25]}, "large": {"atoms": 312, "nearest_image_Å": 16.4}}}, "run_times": ["search of many r²SCAN relaxations, four at a time, in the small cell, 9 runs (72 atoms): 540 to 2,094 s each on 16 vCPUs (AMD EPYC).", "r²SCAN relaxation, in the main cell, 16 runs: 49 to 195 s each on 8 vCPUs (AMD EPYC, Intel Xeon).", "HSE06 band edges, in the primitive cell (4 atoms): 11 s on 32 vCPUs (AMD EPYC).", "r²SCAN band edges, in the primitive cell, 2 runs (4 atoms): 6 to 9 s each on 32 vCPUs (AMD EPYC).", "HSE06 relaxation, in the main cell, 5 runs: 6 to 18 s each on one H100.", "r²SCAN relaxation, in the large cell: 58 s on 32 vCPUs (AMD EPYC).", "r²SCAN relaxation, in the large cell, 2 runs: 5 to 10 s each on one H100."]}